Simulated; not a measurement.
{"formula": "KZnPd2F8", "space_group": "P-1", "property": "refractive index and optical absorption", "method": {"name": "r²SCAN by independent particles, moved to HSE06's gap, without excitons, local fields, phonons or spin–orbit coupling", "program": "dft", "known_error": "We have no test on magnets, and in our tests on 54 other crystals with direct gaps over 1.2 eV, it missed the refractive index measured below the gap by 3% on average."}, "notes": ["The onsets share the error of HSE06's gap. In our one test on a magnet of a 4d or 5d metal HSE06's gap was about 2 eV wider than the measured one, and in 44 magnetic insulators of 3d metals it missed by 0.7 eV on average.", "The remaining notes are on the crystal's structure and ground state.", "r²SCAN can choose the wrong magnetic order, or give one to a crystal that really has none."], "caution": "Some of these results are doubtful; see the notes after them.", "values": {"refractive_index_at_long_wavelengths": 2.51, "electronic_permittivity": 6.3, "refractive_index_at_589_nm": 1.57, "refractive_index_at_589_nm_by_polarisation": {"at 18° from c": 0.99, "at 37° from a": 1.76, "at 41° from b": 1.83}, "birefringence_at_long_wavelengths": 1.671, "birefringence_at_589_nm": 0.837, "abbe_number": null, "onset_of_direct_absorption_at_1_per_μm_eV": 0.65, "onset_above_band_gap_eV": 0.07, "onset_of_direct_absorption_at_10_per_μm_eV": 0.69, "direct_absorption_at_589_nm_per_μm": 0, "efficiency_of_an_ideal_solar_cell_0.5_μm_thick_by_direct_absorption_percent": 12.5}, "structure": {"cell": {"a": 4.87, "b": 4.917, "c": 7.39, "alpha": 86.36, "beta": 89.61, "gamma": 84.4}, "sites": [["K", "1a", 0, 0, 0], ["Zn", "1b", 0, 0, 0.5], ["Pd", "2i", 0.4727, 0.4814, 0.2907], ["F", "2i", 0.1473, 0.748, 0.3088], ["F", "2i", 0.1889, 0.7738, 0.7099], ["F", "2i", 0.3184, 0.236, 0.4791], ["F", "2i", 0.3965, 0.2911, 0.9058]], "relaxed_in": "r²SCAN", "starting_structure": "a calculated one from the Alexandria database"}, "ground_state": {"method": "r²SCAN", "program": "dft", "energy_above_hull_meV_per_atom": 92, "magnetic_order": "ferromagnetic", "kind_of_order_is_decided_in_this_method": false}, "notes_on_the_results": {"notes": ["Every transition is moved up by 0.45 eV, which makes the least direct gap 0.65 eV, as in HSE06. The band gap in HSE06 is 0.58 eV, and without phonons nothing is absorbed between the two.", "The transition across r²SCAN's least direct gap, at Γ, is weak: its Kane energy 2|p|²/m is 0.05 eV, as a mean over polarisations. No transition at that point up to 3.0 eV higher has a mean Kane energy of 1 eV. But absorption is strong just above that gap, so the transition across the least direct gap doesn't describe the edge.", "The polarisations' onsets lie close together: their spread, from where one reaches 1 per μm to where all do, is 0.07 eV.", "Up to 8 eV, the mean ε₂, smoothed by 0.1 eV, has peaks of 12 at 0.8 eV, 0.88 at 1.6 eV, 0.89 at 3.0 eV and 3.4 at 6.3 eV.", "The mean index rises by 0.3348 from 656 to 486 nm, for an Abbe number of 1.7, which doesn't count, since the crystal absorbs at or near those wavelengths.", "Sunlight (AM1.5G) offers 63.2 mA/cm² above the band gap of 0.58 eV, of which a film 500 nm thick on a mirror, with no reflection at its front, absorbs 44.5 by direct transitions. With only the radiative loss of a perfect absorber with that gap, a film's efficiency would be 12.5%. That is as uncertain as the absorption near the edge.", "The shift exceeds the gap that it corrects, so the strength of the absorption near the edge is uncertain. Where that absorption is strong, the index is uncertain too, even at long wavelengths. In a magnet one shift for all transitions is crude, and those within an ion's own shell, which colour many such crystals, are missing.", "The remaining notes are on the crystal's structure and ground state.", "The magnetic order is undecided, since the lowest states are too close to rank with confidence.", "The gap depends on the order: in r²SCAN and on the same k-points, another state, with opposed spins and no net moment, has a gap that is 0.05 eV wider.", "Without a U, the gap in r²SCAN of a compound with moments on an open d shell can be several times too narrow."]}, "run_times": {"this_property": ["HSE06 single point with band energies, 3 runs (12 atoms, 48 k-points, spin-polarised): from 68 s (bands at 6 k-points) to 2.4 min (bands at 7 k-points) on 16 vCPUs (Intel Xeon), summing to 4.9 min.", "PBEsol+U single point, 2 runs (12 atoms, 18 k-points, spin-polarised): 8 to 9 s each on 4 vCPUs (Intel Xeon).", "PBEsol+U search for the lowest filling of the orbitals (12 atoms, 18 k-points, spin-polarised, light settings): 52 s on 4 vCPUs (Intel Xeon).", "r²SCAN single point with independent-particle optics (12 atoms, 240 k-points, 60-point k-mesh for the optics, 105 bands, k·p interpolation between the k-points, spin-polarised): 55 s on 16 vCPUs (Intel Xeon).", "r²SCAN single point with independent-particle optics (12 atoms, 240 k-points, 1 k-point for the optics, 25 empty bands, spin-polarised): 52 s on 16 vCPUs (Intel Xeon).", "Together these used 1.9 vCPU-hours."]}}